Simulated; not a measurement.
{"formula": "Rb4MgU3O12", "space_group": "Im-3m", "property": "refractive index and optical absorption", "method": {"name": "r²SCAN by independent particles, moved to HSE06's gap, without excitons, local fields, phonons or spin–orbit coupling", "program": "dft", "known_error": "In our tests on 54 crystals with direct gaps over 1.2 eV, it missed the refractive index measured below the gap by 3% on average, while Abbe numbers were about a quarter too high, and absorption near the edge was often only half the measured."}, "notes": ["With an empty 5f shell, the real absorption can begin far under HSE06's gap. UO₃'s begins about 1 eV under it (Wei et al., Chem. Sci. 16, 6744, 2025), and uranyl salts absorb from 2.5 eV (Skrodzki et al., Sci. Rep. 8, 11629, 2018), though our HSE06 gives UO₂F₂ a gap of 5.0 eV. If p, d or f levels of uranium form a band edge, spin–orbit coupling mixes them, which can brighten a weak or forbidden transition, though not one that parity forbids. r²SCAN misplaces the f levels of uranium, so the transitions from or to them are unreliable.", "The onsets share the error of HSE06's gap. In our three tests on gaps that end in an empty f level, HSE06 without spin–orbit coupling lay 0 to 1.1 eV above the measured optical gap.", "The remaining notes are on the crystal's structure and ground state.", "Where empty 5f levels set the gap, that in r²SCAN can be far narrower than a hybrid functional's, and we haven't tested it against measurement.", "With spin–orbit coupling a gap in r²SCAN is usually too narrow, so it needn't be nearer the real one than the gap without."], "caution": "Some of these results are doubtful; see the notes after them.", "structure": {"cell": {"a": 8.558}, "sites": [["Rb", "8c", 0.25, 0.25, 0.25], ["Mg", "2a", 0, 0, 0], ["U", "6b", 0, 0.5, 0.5], ["O", "12d", 0.25, 0, 0.5], ["O", "12e", 0.2684, 0, 0]], "relaxed_in": "r²SCAN", "starting_structure": "a calculated one from the Alexandria database"}, "values": {"refractive_index_at_long_wavelengths": 2.02, "electronic_permittivity": 4.06, "refractive_index_at_589_nm": 2.08, "abbe_number": 22, "onset_of_direct_absorption_at_1_per_μm_eV": 4.2, "onset_above_band_gap_eV": 0.23, "onset_of_direct_absorption_at_10_per_μm_eV": 4.27, "direct_absorption_at_589_nm_per_μm": 0, "efficiency_of_an_ideal_solar_cell_0.5_μm_thick_by_direct_absorption_percent": 0.0}, "ground_state": {"method": "r²SCAN", "program": "dft", "energy_above_hull_meV_per_atom": 32, "magnetic_order": "none"}, "notes_on_the_results": {"notes": ["Every transition is moved up by 1.52 eV, which makes the least direct gap 3.97 eV, as in HSE06. That is also its band gap. The calculated cell is nearly 4 copies of a smaller one, whose bands it folds together, so the least direct gap here may be an indirect gap of that smaller cell.", "The transition across r²SCAN's least direct gap, at N in this cell's folded zone, is forbidden or nearly so: its Kane energy 2|p|²/m is under 0.01 eV. The first transition at that point whose mean Kane energy is 1 eV or more lies 2.35 eV higher.", "Up to 11 eV, the mean ε₂, smoothed by 0.1 eV, has 5 peaks, of which the lowest in energy and the most prominent are 2.9 at 4.5 eV, 3.4 at 4.9 eV, 4.1 at 6.8 eV and 3.8 at 8.7 eV.", "Spin–orbit coupling, which is left out, narrows the band gap by 0.78 eV, and may move the onsets by as much. A solar cell's efficiency could be far from this one."]}, "run_times": {"this_property": ["HSE06 single point with band energies (20 atoms, 3×3×3 k-mesh, bands at 3 k-points): 54 s on 16 vCPUs (Intel Xeon).", "r²SCAN single point with independent-particle optics (20 atoms, 4×4×4 k-mesh, 181 bands, k·p interpolation between the k-points): 54 s on 4 vCPUs (Intel Xeon).", "r²SCAN single point with independent-particle optics (20 atoms, 4×4×4 k-mesh, 1 k-point for the optics, 66 empty bands): 20 s on 4 vCPUs (Intel Xeon).", "Together these used 19 vCPU-minutes."]}}